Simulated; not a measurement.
{"material": "Im-3m Cr(100) on Fd-3m MgRh₂O₄(100)", "family": "metals on semiconductors and insulators", "design": {"substrate": "MgRh2O4", "film": "Cr", "fit": 1}, "method": "One abrupt interface between two stoichiometric slabs in vacuum, at 0 K, with the film strained to the substrate. Indices are on the axes of each space group's standard setting. Each crystal was relaxed beforehand in r²SCAN+rVV10 in VASP. The learned potential PET-MAD ranked its faces and endings, and with D3 chose the arrangement, and but for magnetic metals and some other magnets set the film's thinning and inner displacements and each slab's far face, which DFT holds as they are. r²SCAN+rVV10 in our DFT code (PAW, 480 eV, dipole correction) relaxed up to 6 Å on each side of the interface, and the same atoms of each slab alone, for up to three pairs of endings. The values are those of the pair with the highest work of separation less the cost of its two cuts, which is the potential's less what the bare slabs gain in DFT. Band edges are those of the unstrained bulk crystals in HSE06, plus any spin–orbit shift from r²SCAN in VASP, lined up by the atoms' potentials in each slab's middle, and followed to the interface along any field there.", "check_against_measurements": {"summary": "The barriers were compared with published measurements on 249 pairs, whatever face was measured and with a pair's two barriers related by its measured gap, and were 0.45 eV off for electrons and 0.53 for holes (root mean square), with the largest misses on wide gaps. Their differences between two substrates under one metal beat predicting none, though for electrons only narrowly without the gaps of over 5 eV, but those between two metals on one substrate didn't: they were 0.44 eV off against 0.38, though 70% of those measured at 0.2 eV or more had the right sign. The works were compared with those of 62 pairs, mostly from liquid drops on ceramics or glass and then raised by 28% (the median by which the solid metals' calculated surface energies exceed their liquids' measured surface tensions), and were 0.76 J/m² too high on average, most of all on nitrides, SiC and diamond, and their differences were worse than predicting none (1.04 against 0.54 J/m²). The dipole is unchecked. Where two metals' barriers were calculated to differ by 0.65 eV or more, the measured difference was typically a third of that, so a ranking of metals is the calculation's, and may not hold in real contacts. The 25 electron barriers that were calculated at 0.6 eV or less, with 1.5 eV or more for holes, were 0.5 eV too low on average. About a fifth of the library was added after this comparison: most of its magnets, ordered alloys and semimetals, every crystal of over 24 atoms, and those with Pr, Nd or a noble gas. Eleven electron barriers with those metals, seven of them Cr's, were then 0.77 eV off, or 0.43 without Cr on BN, which was 2.2 eV too low. Three more were stopped unfinished.", "properties": {"electron barrier": {"bar": "missed, with an error in a change of substrate of 0.63 eV, against a bar of 0.40 and 1.31 for predicting no change", "least_change_taken_as_resolved": "0.65 eV"}, "hole barrier": {"bar": "missed, with an error in a change of substrate of 0.80 eV, against a bar of 0.40 and 1.71 for predicting no change", "least_change_taken_as_resolved": "0.8 eV"}}, "failed": {"a barrier's change between two metals on one substrate": "an error of 0.44 eV, against a bar of 0.40 and 0.38 for predicting no change", "work of separation": "an error in a change of 1.04 J/m², against a bar of 0.45 and 0.54 for predicting no change"}}, "known_limit": "Against measurements of liquid metals on crystals with a gap, this method's works of separation did worse than predicting no change. They are those of ideal, clean faces, and can be many times the measured ones, above all on diamond, SiC and nitrides. Our DFT code often warns that a k-mesh, which is shifted off Γ, lacks the crystal's symmetry. For 107 bulk crystals with that warning, the HSE06 gaps were within 0.1 eV of VASP's. Its effect on the slabs is untested.", "warnings": ["r²SCAN makes chromium's moments several times too large, and its real order is a spin-density wave, so these values needn't be real chromium's.", "Chromium's calculated lattice constant is 2.3% over the measured one, so the strains aren't real chromium's.", "Nothing tests how far the two crystals would react in time, or whether this interface could be grown. Other faces, endings or oxygen contents can give very different values."], "caution": "Some of these results are doubtful; see the notes after them.", "substrate": {"formula": "MgRh2O4", "space_group": "Fd-3m", "lattice_lengths_A": [8.526, 8.526, 8.526], "face": "(100)", "cells_in_the_ending": 1, "outer_planes_before_relaxing": "RhO₂, Mg at 1.1 Å, Rh₂O₄ at 2.2 Å (the cut goes through a plane of Rh₂O₄, and leaves it partly filled, with RhO₂)", "on_the_relaxed_bare_face": "each element's outermost atom lies at a depth of 0.0 Å for O, 0.3 Å for Rh and 1.4 Å for Mg", "hse06_gap_eV": 3.12, "r2scan_rvv10_gap_without_spin_orbit_coupling_eV": 1.57, "spin_orbit_coupling_included": true, "bare_ionisation_energy_eV": 6.63, "bare_electron_affinity_eV": 3.51}, "film": {"formula": "Cr", "space_group": "Im-3m", "lattice_lengths_A": [2.951, 2.951, 2.951], "face": "(100)", "cells_in_the_ending": 1, "outer_planes_before_relaxing": "Cr, Cr at 1.5 Å, Cr at 3.0 Å", "space_group_note": "The group is that without the spins. The cell was relaxed in a magnetic order of lower symmetry.", "note": "The lattice lengths are the unstrained crystal's, and the bare levels the strained film's.", "bare_work_function_eV": 3.84}, "fit": "4 cells of Cr(100) on 1 of MgRh₂O₄(100), with [001] along [011], in 36.3 Å² and 109 atoms; the film is strained by +2.2% and +2.2% in the plane and −2.4% along its normal", "values": {"electron_barrier_eV": 0.88, "hole_barrier_eV": 2.23, "work_of_separation_J_per_m2": 5.37, "shortest_distance_across_A": 1.91, "interface_dipole_eV": -0.55}, "standard_errors": {"electron_barrier_eV": 0.07, "hole_barrier_eV": 0.07, "interface_dipole_eV": 0.07}, "definitions": {"electron_barrier_eV": "The substrate's conduction edge less the Fermi level.", "hole_barrier_eV": "The Fermi level less the substrate's valence edge.", "work_of_separation_J_per_m2": "The energy to part the interface into two relaxed slabs, with the film still strained.", "shortest_distance_across_A": "The shortest distance between an atom of the substrate and one of the film.", "interface_dipole_eV": "How far joining raises the film's levels against the substrate's, from where a common vacuum level puts them.", "standard_errors": "Rough allowances for tied endings, a field in a slab, charge in r²SCAN's bands or a semimetal's gap on the k-mesh. They aren't statistical, and leave out the method's own error."}, "search": ["the learned potential PET-MAD, with D3's dispersion, relaxed 32 placings of 2 pairs of endings, and has a work of separation of 6.50 J/m² for this one", "MgRh₂O₄ ends, before relaxing and in one cell of its face, in RhO₂, Mg at 1.1 Å, Rh₂O₄ at 2.2 Å (the cut goes through a plane of Rh₂O₄, and leaves it partly filled, with RhO₂)", "Cr ends, before relaxing and in one cell of its face, in Cr, Cr at 1.5 Å, Cr at 3.0 Å", "the potential has no spin, and was given V in place of Cr", "in the search, magnetic Cr kept its bulk's structure throughout"], "other_endings": ["in the same DFT with MgRh₂O₄ ending in another arrangement of the same planes, which ranks 0.94 J/m² behind: electron barrier 1.72 eV, hole barrier 1.40 eV, dipole −1.41 eV and work of separation 4.32 J/m², with a bare ionisation energy of 6.65 eV for MgRh₂O₄ and Cr–O nearest across (its joined cell's furthest atom, of O, moved 2.07 Å; less sure, for states deep in a bare slab's gap, a rearranged joined cell, a rearranged bare slab and the start of a reaction or of mixing)"], "bonding": "shortest distance across 1.91 Å (Cr–O, the film's atom first); contacts within 1.17 times their covalent radii and 0.7 Å of both atoms' shortest: Cr–O 38.5 per nm² at 1.91–2.27 Å, Cr–Rh 27.5 per nm² at 2.39–2.64 Å", "magnetism": ["bulk Cr is antiferromagnetic, with 2.7 µB on Cr, which came lowest from 3 collinear starts in VASP's r²SCAN before it was relaxed, by 293 meV for each magnetic atom; longer and non-collinear orders weren't tried, and the real crystal's may differ", "in our DFT code's spheres, which differ from VASP's, its magnetic atoms nearest the interface have 2.3 µB on Cr, against 3.3 µB on Cr at the bare face; inside the slab they have 2.6 µB on Cr", "Cr's cells are counted as magnetic ones, and its slab's moments needn't cancel", "with spins started as in the bulk, the joined cell has −4.0 µB, and its parts 0.0"], "moments_of_the_structures_atoms_bohr_magnetons": [-0.07, -0.18, 0.04, -0.0, 0.03, 0.0, 0.1, 0.02, -0.0, -0.0, -0.0, 0.01, 0.0, 0.0, -0.0, -0.0, 0.0, 0.0, -0.0, 0.0, 0.0, 0.0, 0.0, 0.0, -0.0, 0.0, -0.0, 0.0, 0.0, 0.0, -0.0, 0.0, 0.0, 0.0, 0.0, 0.0, -0.0, 0.0, 0.0, 0.0, -0.0, -0.0, -0.0, 0.0, 0.0, 0.0, -0.0, -0.0, 0.0, 0.0, -0.0, 0.0, 0.0, -0.0, -0.0, -0.0, -0.0, -0.0, -0.0, 0.0, -0.0, 0.0, 0.01, 0.01, -0.0, 0.0, 0.0, -0.01, -0.01, 0.01, -0.04, -0.01, -0.01, -0.0, 0.0, -0.05, 0.01, -3.34, 2.72, -2.54, 2.62, -2.66, 2.5, -2.19, 2.34, -3.34, 2.72, -2.54, 2.62, -2.67, 2.5, -2.15, 2.34, -3.34, 2.72, -2.54, 2.62, -2.64, 2.52, -2.72, 2.34, -3.34, 2.72, -2.54, 2.62, -2.65, 2.52, -2.73, 2.34], "structure": {"cell_A": [[6.029, 0.0, 0.0], [0.0, 6.029, 0.0], [0.0, 0.0, 48.0]], "symbols": "O Rh O Mg O O Rh Rh O O Mg O O Rh Rh O O Mg O O Rh Rh O O Mg O O Rh Rh O O Mg O O Rh Rh O O Mg O O Rh Rh O O Mg O O Rh Rh O O Mg O O Rh Rh O O Mg O O Rh Rh O O Mg O O Rh Rh O O Mg O Rh O Cr Cr Cr Cr Cr Cr Cr Cr Cr Cr Cr Cr Cr Cr Cr Cr Cr Cr Cr Cr Cr Cr Cr Cr Cr Cr Cr Cr Cr Cr Cr Cr", "substrate_atoms": 77, "positions_from_the_learned_potential_A": [[4.65, 0.4, 6.94], [3.31, 1.57, 7.36], [1.82, 2.65, 7.45], [5.86, 5.99, 8.33], [3.0, 4.28, 9.42], [3.01, 1.57, 9.35], [1.51, 2.96, 9.32], [4.46, 2.94, 9.36], [6.01, 1.56, 9.44], [6.0, 4.33, 9.38], [3.0, 5.91, 10.44], [4.67, 3.01, 11.41], [1.37, 3.01, 11.42], [6.02, 4.51, 11.46], [6.03, 1.5, 11.48], [1.37, 6.03, 11.56], [4.63, 6.02, 11.56], [3.01, 3.02, 12.53], [0.0, 1.39, 13.52], [0.0, 4.64, 13.52], [4.52, -0.0, 13.6], [1.51, -0.0, 13.6], [3.01, 4.64, 13.68], [3.01, 1.39, 13.68], [-0.0, 3.01, 14.67], [1.62, -0.0, 15.65], [4.41, -0.0, 15.65], [3.01, 1.51, 15.73], [3.01, 4.52, 15.73], [4.41, 3.01, 15.81], [1.62, 3.01, 15.81], [0.0, 0.0, 16.8], [3.01, 4.41, 17.78], [3.01, 1.62, 17.78], [1.51, 3.01, 17.86], [4.52, 3.01, 17.86], [6.03, 1.62, 17.95], [6.03, 4.41, 17.95], [3.01, 6.03, 18.93], [4.64, 3.01, 19.91], [1.39, 3.01, 19.91], [-0.0, 4.52, 20.0], [-0.0, 1.51, 20.0], [1.39, 6.03, 20.08], [4.64, -0.0, 20.08], [3.01, 3.01, 21.06], [0.0, 1.39, 22.05], [0.0, 4.64, 22.05], [4.52, -0.0, 22.13], [1.51, 6.03, 22.13], [3.01, 4.64, 22.21], [3.01, 1.39, 22.21], [-0.0, 3.01, 23.19], [1.62, 6.03, 24.18], [4.41, 6.03, 24.18], [3.01, 1.51, 24.26], [3.01, 4.52, 24.26], [4.41, 3.01, 24.34], [1.62, 3.01, 24.34], [6.03, 6.01, 25.29], [3.01, 4.42, 26.5], [3.01, 1.67, 26.27], [1.47, 2.98, 26.37], [4.56, 2.98, 26.37], [6.03, 1.62, 26.32], [6.03, 4.39, 26.46], [3.02, 0.18, 27.36], [4.67, 2.89, 28.48], [1.36, 2.89, 28.48], [0.0, 4.44, 28.48], [0.0, 1.37, 28.84], [1.49, 5.87, 28.72], [4.55, 5.87, 28.72], [3.01, 3.95, 28.56], [0.01, 4.32, 30.49], [3.01, 1.36, 29.83], [3.02, 4.32, 30.48], [6.03, 4.35, 41.06], [4.52, 5.86, 39.62], [6.03, 4.35, 38.18], [4.52, 5.86, 36.74], [6.03, 4.35, 35.3], [4.52, 5.86, 33.86], [6.03, 4.35, 32.42], [4.52, 5.86, 30.98], [3.01, 4.35, 41.06], [1.51, 5.86, 39.62], [3.01, 4.35, 38.18], [1.51, 5.86, 36.74], [3.01, 4.35, 35.3], [1.51, 5.86, 33.86], [3.01, 4.35, 32.42], [1.51, 5.86, 30.98], [6.03, 1.33, 41.06], [4.52, 2.84, 39.62], [6.03, 1.33, 38.18], [4.52, 2.84, 36.74], [6.03, 1.33, 35.3], [4.52, 2.84, 33.86], [6.03, 1.33, 32.42], [4.52, 2.84, 30.98], [3.01, 1.33, 41.06], [1.51, 2.84, 39.62], [3.01, 1.33, 38.18], [1.51, 2.84, 36.74], [3.01, 1.33, 35.3], [1.51, 2.84, 33.86], [3.01, 1.33, 32.42], [1.51, 2.84, 30.98]], "relaxed_positions_A": [[4.65, 0.4, 6.94], [3.31, 1.57, 7.36], [1.82, 2.65, 7.45], [5.86, 5.99, 8.33], [3.0, 4.28, 9.42], [3.01, 1.57, 9.35], [1.51, 2.96, 9.32], [4.46, 2.94, 9.36], [6.01, 1.56, 9.44], [6.0, 4.33, 9.38], [3.0, 5.91, 10.44], [4.67, 3.01, 11.41], [1.37, 3.01, 11.42], [6.02, 4.51, 11.46], [6.03, 1.5, 11.48], [1.37, 6.03, 11.56], [4.63, 6.02, 11.56], [3.01, 3.02, 12.53], [0.0, 1.39, 13.52], [0.0, 4.64, 13.52], [4.52, 0.0, 13.6], [1.51, 0.0, 13.6], [3.01, 4.64, 13.68], [3.01, 1.39, 13.68], [0.0, 3.01, 14.67], [1.62, 0.0, 15.65], [4.41, 0.0, 15.65], [3.01, 1.51, 15.73], [3.01, 4.52, 15.73], [4.41, 3.01, 15.81], [1.62, 3.01, 15.81], [0.0, 0.0, 16.8], [3.01, 4.41, 17.78], [3.01, 1.62, 17.78], [1.51, 3.01, 17.86], [4.52, 3.01, 17.86], [6.03, 1.62, 17.95], [6.03, 4.41, 17.95], [3.01, 6.03, 18.93], [4.64, 3.01, 19.91], [1.39, 3.01, 19.91], [0.0, 4.52, 20.0], [0.0, 1.51, 20.0], [1.39, 6.03, 20.08], [4.64, 0.0, 20.08], [3.01, 3.01, 21.06], [0.0, 1.39, 22.05], [0.0, 4.64, 22.05], [4.52, 0.0, 22.13], [1.51, 6.03, 22.13], [3.01, 4.64, 22.21], [3.01, 1.39, 22.21], [0.0, 3.01, 23.19], [1.62, 6.03, 24.18], [4.41, 6.03, 24.18], [3.01, 1.51, 24.26], [3.01, 4.52, 24.26], [4.41, 3.01, 24.34], [1.62, 3.01, 24.34], [6.03, 6.03, 25.32], [3.01, 4.43, 26.38], [3.01, 1.7, 26.25], [1.47, 2.98, 26.39], [4.56, 2.98, 26.39], [6.03, 1.64, 26.33], [6.03, 4.39, 26.5], [3.01, 0.16, 27.27], [4.6, 2.98, 28.51], [1.43, 2.98, 28.51], [-0.0, 4.46, 28.49], [-0.0, 1.36, 29.68], [1.65, 5.71, 28.66], [4.38, 5.71, 28.66], [3.01, 4.13, 28.59], [-0.0, 4.34, 30.58], [3.01, 1.39, 29.76], [3.01, 4.31, 30.61], [6.03, 4.35, 41.12], [4.52, 5.86, 39.68], [6.03, 4.35, 38.24], [4.52, 5.86, 36.8], [6.03, 4.35, 35.34], [4.52, 5.87, 33.82], [6.03, 4.37, 32.52], [4.51, 5.79, 30.7], [3.01, 4.35, 41.12], [1.51, 5.86, 39.68], [3.01, 4.35, 38.24], [1.51, 5.86, 36.8], [3.01, 4.36, 35.34], [1.51, 5.87, 33.82], [3.01, 4.35, 32.53], [1.52, 5.79, 30.7], [6.03, 1.34, 41.12], [4.52, 2.85, 39.68], [6.03, 1.34, 38.24], [4.52, 2.85, 36.8], [6.03, 1.34, 35.31], [4.52, 2.83, 33.83], [6.03, 1.33, 32.33], [4.55, 2.9, 30.77], [3.01, 1.34, 41.12], [1.51, 2.85, 39.68], [3.01, 1.34, 38.24], [1.51, 2.85, 36.8], [3.01, 1.34, 35.31], [1.5, 2.83, 33.83], [3.01, 1.33, 32.35], [1.48, 2.9, 30.77]], "largest_force_eV_per_A": 0.017}, "notes_on_the_results": {"warnings": ["The slab of MgRh₂O₄ carries a field, by which its levels are put 0.44 eV lower at the interface than in its middle. The values are less sure for that.", "Alone, the slab of MgRh₂O₄ has states deep in its gap, as a face that isn't fully reconstructed does. Its bare levels, the dipole and the work may therefore be far from a real surface's, and so may the line-up where the crystals hardly bond.", "The joined cell has rearranged, moving an atom of O in MgRh₂O₄ by 2.9 Å, and another search could end elsewhere.", "The crystals have begun to react or mix, and the values include that. These atoms have lost at least half of their shortest bonds to their own crystal, and are bonded to the other: 2 O of MgRh₂O₄ (from Rh to Cr)."]}, "run_times": ["structure search with the learned potential PET-MAD and D3 (109 atoms): 315 s on 16 vCPUs (Intel Xeon).", "r²SCAN+rVV10 potentials and edges of a bulk crystal in our DFT code (14 atoms): 6 s on 16 vCPUs (AMD EPYC).", "HSE06 band edges of a bulk crystal in our DFT code (14 atoms): 12 s on 16 vCPUs (AMD EPYC).", "r²SCAN+rVV10 relaxation of a slab in our DFT code, 6 runs (32 to 109 atoms): 101 to 3,749 s each on 16 vCPUs (AMD EPYC, Intel Xeon).", "r²SCAN+rVV10 single point of a slab in our DFT code, 2 runs (109 atoms): 485 to 601 s each on 60 vCPUs (Intel Xeon).", "r²SCAN+rVV10 single point of a slab in our DFT code, 3 runs (32 to 77 atoms): 35 to 185 s each on 16 vCPUs (Intel Xeon)."]}